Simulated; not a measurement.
{"series": "A free film of a compound in the phase polar orthorhombic (Pca2₁) with (011) faces, 8 layers of cations thick, at its crystal's own lattice, with 2 × (H2O taken up) on each face of the cell, with 1 × (H⁺ taken off on the polarisation's positive face and H⁺ added on its negative one) in the cell", "what_changes": "the compound", "about": "These values are gathered from the members' own records, and the series may have further members that aren't given here. A pair of members is compared in the methods that have both. The methods disagree on it if two put it in opposite orders, each by more than any stated margin, and it's otherwise too close to tell if one is within that margin. Signs are counted likewise. A percentage is null where the mean size is within the margin. Agreement between methods doesn't show that they're right.", "quantities": [{"quantity": "the mean surface energy of its two faces, against free H2O at 0 K, in J/m²", "methods_and_checks": ["Single points, in VASP unless another code is named, on r²SCAN+rVV10 structures that the learned potential PET-MAD searched, at 0 K with static nuclei. One-shot HSE06 is HSE06's energy and levels on r²SCAN+rVV10's orbitals, without self-consistency. It hasn't been checked against measurements. A search with twice the effort, from another seed, found a lower form, by over 0.02 J/m², in 3 of 34 films with an ending or moved ions that keep their phase. The largest gain was 0.09 J/m², or 8% of their mean surface energy. The records give the forms so found, but a film with no such start may have missed as much."], "members": [{"member": "HfO2", "note": "The bare film that its change counts from is only metastable, 0.36 J/m² over one that has left the phase, in r²SCAN+rVV10.", "r²SCAN+rVV10": 0.427, "r²SCAN": 0.282, "PBEsol": 0.229, "LDA": 0.163, "one-shot HSE06": 0.274}, {"member": "ZrO2", "note": "The bare film that its change counts from is only metastable, 0.37 J/m² over one that has left the phase, in r²SCAN+rVV10.", "r²SCAN+rVV10": 0.388, "r²SCAN": 0.257, "PBEsol": 0.208, "LDA": 0.15, "one-shot HSE06": 0.257}, {"member": "Hf0.5Zr0.5O2", "note": "The bare film that its change counts from lies on another cut of the crystal, so that change includes rearranging the film from one cut to the other. The bare film that its change counts from is only metastable, 0.35 J/m² over one that has left the phase, in r²SCAN+rVV10.", "r²SCAN+rVV10": 0.396, "r²SCAN": 0.258, "PBEsol": 0.208, "LDA": 0.146, "one-shot HSE06": 0.253}], "agreement": {"margin": 0.02, "all methods": {"on_each_member's_sign": {"agree": 3, "disagree": 0}, "on_each_pair's_order": {"agree": 0, "disagree": 0, "too_close_to_tell": 3}}, "r²SCAN against r²SCAN+rVV10": {"on_each_member's_sign": {"agree": 3, "disagree": 0}, "on_each_pair's_order": {"agree": 2, "disagree": 0, "too_close_to_tell": 1}, "mean_difference": -0.138, "mean_absolute_difference_as_percent_of_the_mean_size": 34.2, "mean_absolute_difference_in_changes_between_members_as_percent_of_their_mean_size": 35.9}, "PBEsol against r²SCAN+rVV10": {"on_each_member's_sign": {"agree": 3, "disagree": 0}, "on_each_pair's_order": {"agree": 2, "disagree": 0, "too_close_to_tell": 1}, "mean_difference": -0.189, "mean_absolute_difference_as_percent_of_the_mean_size": 46.7, "mean_absolute_difference_in_changes_between_members_as_percent_of_their_mean_size": 46.2}, "LDA against r²SCAN+rVV10": {"on_each_member's_sign": {"agree": 3, "disagree": 0}, "on_each_pair's_order": {"agree": 0, "disagree": 0, "too_close_to_tell": 3}, "mean_difference": -0.251, "mean_absolute_difference_as_percent_of_the_mean_size": 62.1, "mean_absolute_difference_in_changes_between_members_as_percent_of_their_mean_size": 66.7}, "one-shot HSE06 against r²SCAN+rVV10": {"on_each_member's_sign": {"agree": 3, "disagree": 0}, "on_each_pair's_order": {"agree": 1, "disagree": 0, "too_close_to_tell": 2}, "mean_difference": -0.142, "mean_absolute_difference_as_percent_of_the_mean_size": 35.3, "mean_absolute_difference_in_changes_between_members_as_percent_of_their_mean_size": 56.4}}}, {"quantity": "the film's energy over the compound's usual crystal, against free H2O at 0 K, in meV per cation", "methods_and_checks": ["Single points, in VASP unless another code is named, on r²SCAN+rVV10 structures that the learned potential PET-MAD searched, at 0 K with static nuclei. One-shot HSE06 is HSE06's energy and levels on r²SCAN+rVV10's orbitals, without self-consistency. It hasn't been checked against measurements. A search with twice the effort, from another seed, found a lower form, by over 0.02 J/m², in 3 of 34 films with an ending or moved ions that keep their phase. The largest gain was 0.09 J/m², or 8% of their mean surface energy. The records give the forms so found, but a film with no such start may have missed as much."], "members": [{"member": "HfO2", "note": "The bare film that its change counts from is only metastable, 0.36 J/m² over one that has left the phase, in r²SCAN+rVV10.", "r²SCAN+rVV10": 168.5, "r²SCAN": 143.4, "PBEsol": 126.4, "LDA": 95.8, "one-shot HSE06": 151.4}, {"member": "ZrO2", "note": "The bare film that its change counts from is only metastable, 0.37 J/m² over one that has left the phase, in r²SCAN+rVV10.", "r²SCAN+rVV10": 149.4, "r²SCAN": 125.9, "PBEsol": 113.8, "LDA": 84.4, "one-shot HSE06": 138.2}, {"member": "Hf0.5Zr0.5O2", "note": "The bare film that its change counts from lies on another cut of the crystal, so that change includes rearranging the film from one cut to the other. The bare film that its change counts from is only metastable, 0.35 J/m² over one that has left the phase, in r²SCAN+rVV10.", "r²SCAN+rVV10": 154.5, "r²SCAN": 130.0, "PBEsol": 115.9, "LDA": 86.1, "one-shot HSE06": 140.2}], "agreement": {"margin": 3.0, "all methods": {"on_each_member's_sign": {"agree": 3, "disagree": 0}, "on_each_pair's_order": {"agree": 2, "disagree": 0, "too_close_to_tell": 1}}, "r²SCAN against r²SCAN+rVV10": {"on_each_member's_sign": {"agree": 3, "disagree": 0}, "on_each_pair's_order": {"agree": 3, "disagree": 0}, "mean_difference": -24.4, "mean_absolute_difference_as_percent_of_the_mean_size": 15.5, "mean_absolute_difference_in_changes_between_members_as_percent_of_their_mean_size": 8.4}, "PBEsol against r²SCAN+rVV10": {"on_each_member's_sign": {"agree": 3, "disagree": 0}, "on_each_pair's_order": {"agree": 2, "disagree": 0, "too_close_to_tell": 1}, "mean_difference": -38.8, "mean_absolute_difference_as_percent_of_the_mean_size": 24.6, "mean_absolute_difference_in_changes_between_members_as_percent_of_their_mean_size": 34.0}, "LDA against r²SCAN+rVV10": {"on_each_member's_sign": {"agree": 3, "disagree": 0}, "on_each_pair's_order": {"agree": 2, "disagree": 0, "too_close_to_tell": 1}, "mean_difference": -68.7, "mean_absolute_difference_as_percent_of_the_mean_size": 43.6, "mean_absolute_difference_in_changes_between_members_as_percent_of_their_mean_size": 40.3}, "one-shot HSE06 against r²SCAN+rVV10": {"on_each_member's_sign": {"agree": 3, "disagree": 0}, "on_each_pair's_order": {"agree": 2, "disagree": 0, "too_close_to_tell": 1}, "mean_difference": -14.2, "mean_absolute_difference_as_percent_of_the_mean_size": 9.0, "mean_absolute_difference_in_changes_between_members_as_percent_of_their_mean_size": 30.9}}}, {"quantity": "the film's gap, in eV", "methods_and_checks": ["Single points, in VASP unless another code is named, on r²SCAN+rVV10 structures that the learned potential PET-MAD searched, at 0 K with static nuclei. One-shot HSE06 is HSE06's energy and levels on r²SCAN+rVV10's orbitals, without self-consistency. The crystals' ionisation energies in HSE06, one-shot or self-consistent, against 9 from photoemission on oxides and GaN: 7% off on average (our mark is 10%), and 3 are too large in size; the changes between them are 71% off (mark 50%), and 24 of 27 go the right way. This missed our marks. A search with twice the effort, from another seed, found a lower form, by over 0.02 J/m², in 3 of 34 films with an ending or moved ions that keep their phase. The largest gain was 0.09 J/m², or 8% of their mean surface energy. The records give the forms so found, but a film with no such start may have missed as much. With hydrogen on the faces, the levels depend on which of several nearly tied arrangements is lowest. In 33 of our first 94 watered films with several forms, those within 0.1 eV of each other differed by over 0.5 eV in the vacuum's step, and by up to 1.9 eV, or 30% of an ionisation energy. One-shot gaps are wider than self-consistent ones by 10% in TiO2, 32% in CeO2, and within 5% of them in our other compounds that had both."], "members": [{"member": "HfO2", "note": "The bare film that its change counts from is only metastable, 0.36 J/m² over one that has left the phase, in r²SCAN+rVV10.", "r²SCAN+rVV10": 4.7, "one-shot HSE06": 5.83}, {"member": "ZrO2", "note": "The bare film that its change counts from is only metastable, 0.37 J/m² over one that has left the phase, in r²SCAN+rVV10.", "r²SCAN+rVV10": 4.28, "one-shot HSE06": 5.54}, {"member": "Hf0.5Zr0.5O2", "note": "The bare film that its change counts from lies on another cut of the crystal, so that change includes rearranging the film from one cut to the other. The bare film that its change counts from is only metastable, 0.35 J/m² over one that has left the phase, in r²SCAN+rVV10.", "r²SCAN+rVV10": 4.44, "one-shot HSE06": 5.7}], "agreement": {"margin": 0.05, "one-shot HSE06 against r²SCAN+rVV10": {"on_each_member's_sign": {"agree": 3, "disagree": 0}, "on_each_pair's_order": {"agree": 3, "disagree": 0}, "mean_difference": 1.22, "mean_absolute_difference_as_percent_of_the_mean_size": 27.2, "mean_absolute_difference_in_changes_between_members_as_percent_of_their_mean_size": 31.0}}}, {"quantity": "the crystal's ionisation energy through the film's faces, as their mean, in eV", "methods_and_checks": ["Single points, in VASP unless another code is named, on r²SCAN+rVV10 structures that the learned potential PET-MAD searched, at 0 K with static nuclei. One-shot HSE06 is HSE06's energy and levels on r²SCAN+rVV10's orbitals, without self-consistency. The crystals' ionisation energies in HSE06, one-shot or self-consistent, against 9 from photoemission on oxides and GaN: 7% off on average (our mark is 10%), and 3 are too large in size; the changes between them are 71% off (mark 50%), and 24 of 27 go the right way. This missed our marks. A search with twice the effort, from another seed, found a lower form, by over 0.02 J/m², in 3 of 34 films with an ending or moved ions that keep their phase. The largest gain was 0.09 J/m², or 8% of their mean surface energy. The records give the forms so found, but a film with no such start may have missed as much. With hydrogen on the faces, the levels depend on which of several nearly tied arrangements is lowest. In 33 of our first 94 watered films with several forms, those within 0.1 eV of each other differed by over 0.5 eV in the vacuum's step, and by up to 1.9 eV, or 30% of an ionisation energy. One-shot gaps are wider than self-consistent ones by 10% in TiO2, 32% in CeO2, and within 5% of them in our other compounds that had both."], "members": [{"member": "HfO2", "note": "The bare film that its change counts from is only metastable, 0.36 J/m² over one that has left the phase, in r²SCAN+rVV10.", "r²SCAN+rVV10": 6.76, "one-shot HSE06": 7.51}, {"member": "ZrO2", "note": "The bare film that its change counts from is only metastable, 0.37 J/m² over one that has left the phase, in r²SCAN+rVV10.", "r²SCAN+rVV10": 6.74, "one-shot HSE06": 7.49}, {"member": "Hf0.5Zr0.5O2", "note": "The bare film that its change counts from lies on another cut of the crystal, so that change includes rearranging the film from one cut to the other. The bare film that its change counts from is only metastable, 0.35 J/m² over one that has left the phase, in r²SCAN+rVV10.", "r²SCAN+rVV10": 6.71, "one-shot HSE06": 7.47}], "agreement": {"margin": 0.05, "one-shot HSE06 against r²SCAN+rVV10": {"on_each_member's_sign": {"agree": 3, "disagree": 0}, "on_each_pair's_order": {"agree": 0, "disagree": 0, "too_close_to_tell": 3}, "mean_difference": 0.753, "mean_absolute_difference_as_percent_of_the_mean_size": 11.2, "mean_absolute_difference_in_changes_between_members_as_percent_of_their_mean_size": null}}}, {"quantity": "the energy of the change from the bare film, against free H2O at 0 K, in eV for the whole cell", "methods_and_checks": ["Single points, in VASP unless another code is named, on r²SCAN+rVV10 structures that the learned potential PET-MAD searched, at 0 K with static nuclei. One-shot HSE06 is HSE06's energy and levels on r²SCAN+rVV10's orbitals, without self-consistency. It hasn't been checked against measurements. A search with twice the effort, from another seed, found a lower form, by over 0.02 J/m², in 3 of 34 films with an ending or moved ions that keep their phase. The largest gain was 0.09 J/m², or 8% of their mean surface energy. The records give the forms so found, but a film with no such start may have missed as much."], "members": [{"member": "HfO2", "note": "The bare film that its change counts from is only metastable, 0.36 J/m² over one that has left the phase, in r²SCAN+rVV10.", "r²SCAN+rVV10": -8.016, "r²SCAN": -7.446, "PBEsol": -7.065, "LDA": -8.423, "one-shot HSE06": -6.751}, {"member": "ZrO2", "note": "The bare film that its change counts from is only metastable, 0.37 J/m² over one that has left the phase, in r²SCAN+rVV10.", "r²SCAN+rVV10": -7.315, "r²SCAN": -6.767, "PBEsol": -6.445, "LDA": -7.801, "one-shot HSE06": -6.189}, {"member": "Hf0.5Zr0.5O2", "note": "The bare film that its change counts from lies on another cut of the crystal, so that change includes rearranging the film from one cut to the other. The bare film that its change counts from is only metastable, 0.35 J/m² over one that has left the phase, in r²SCAN+rVV10.", "r²SCAN+rVV10": -7.667, "r²SCAN": -7.109, "PBEsol": -6.758, "LDA": -8.102, "one-shot HSE06": -6.467}], "agreement": {"margin": 0.03, "all methods": {"on_each_member's_sign": {"agree": 3, "disagree": 0}, "on_each_pair's_order": {"agree": 3, "disagree": 0}}, "r²SCAN against r²SCAN+rVV10": {"on_each_member's_sign": {"agree": 3, "disagree": 0}, "on_each_pair's_order": {"agree": 3, "disagree": 0}, "mean_difference": 0.559, "mean_absolute_difference_as_percent_of_the_mean_size": 7.3, "mean_absolute_difference_in_changes_between_members_as_percent_of_their_mean_size": 3.1}, "PBEsol against r²SCAN+rVV10": {"on_each_member's_sign": {"agree": 3, "disagree": 0}, "on_each_pair's_order": {"agree": 3, "disagree": 0}, "mean_difference": 0.91, "mean_absolute_difference_as_percent_of_the_mean_size": 11.9, "mean_absolute_difference_in_changes_between_members_as_percent_of_their_mean_size": 11.6}, "LDA against r²SCAN+rVV10": {"on_each_member's_sign": {"agree": 3, "disagree": 0}, "on_each_pair's_order": {"agree": 3, "disagree": 0}, "mean_difference": -0.443, "mean_absolute_difference_as_percent_of_the_mean_size": 5.8, "mean_absolute_difference_in_changes_between_members_as_percent_of_their_mean_size": 11.3}, "one-shot HSE06 against r²SCAN+rVV10": {"on_each_member's_sign": {"agree": 3, "disagree": 0}, "on_each_pair's_order": {"agree": 3, "disagree": 0}, "mean_difference": 1.2, "mean_absolute_difference_as_percent_of_the_mean_size": 15.6, "mean_absolute_difference_in_changes_between_members_as_percent_of_their_mean_size": 19.8}}}, {"quantity": "the mean surface stress, in N/m", "methods_and_checks": ["Single points, in VASP unless another code is named, on r²SCAN+rVV10 structures that the learned potential PET-MAD searched, at 0 K with static nuclei. One-shot HSE06 is HSE06's energy and levels on r²SCAN+rVV10's orbitals, without self-consistency. It hasn't been checked against measurements. A search with twice the effort, from another seed, found a lower form, by over 0.02 J/m², in 3 of 34 films with an ending or moved ions that keep their phase. The largest gain was 0.09 J/m², or 8% of their mean surface energy. The records give the forms so found, but a film with no such start may have missed as much."], "members": [{"member": "HfO2", "note": "The bare film that its change counts from is only metastable, 0.36 J/m² over one that has left the phase, in r²SCAN+rVV10.", "r²SCAN+rVV10": 0.4}, {"member": "ZrO2", "note": "The bare film that its change counts from is only metastable, 0.37 J/m² over one that has left the phase, in r²SCAN+rVV10.", "r²SCAN+rVV10": 0.42}, {"member": "Hf0.5Zr0.5O2", "note": "The bare film that its change counts from lies on another cut of the crystal, so that change includes rearranging the film from one cut to the other. The bare film that its change counts from is only metastable, 0.35 J/m² over one that has left the phase, in r²SCAN+rVV10.", "r²SCAN+rVV10": 0.38}]}, {"quantity": "the vacuum's level beside the polarisation's negative face, over that beside its positive one, in eV", "methods_and_checks": ["Single points, in VASP unless another code is named, on r²SCAN+rVV10 structures that the learned potential PET-MAD searched, at 0 K with static nuclei. One-shot HSE06 is HSE06's energy and levels on r²SCAN+rVV10's orbitals, without self-consistency. It hasn't been checked against measurements. A search with twice the effort, from another seed, found a lower form, by over 0.02 J/m², in 3 of 34 films with an ending or moved ions that keep their phase. The largest gain was 0.09 J/m², or 8% of their mean surface energy. The records give the forms so found, but a film with no such start may have missed as much. With hydrogen on the faces, the levels depend on which of several nearly tied arrangements is lowest. In 33 of our first 94 watered films with several forms, those within 0.1 eV of each other differed by over 0.5 eV in the vacuum's step, and by up to 1.9 eV, or 30% of an ionisation energy."], "members": [{"member": "HfO2", "note": "The bare film that its change counts from is only metastable, 0.36 J/m² over one that has left the phase, in r²SCAN+rVV10.", "r²SCAN+rVV10": -1.37, "r²SCAN": -1.38, "PBEsol": -1.25, "LDA": -1.2}, {"member": "ZrO2", "note": "The bare film that its change counts from is only metastable, 0.37 J/m² over one that has left the phase, in r²SCAN+rVV10.", "r²SCAN+rVV10": -1.12, "r²SCAN": -1.13, "PBEsol": -1.02, "LDA": -1.0}, {"member": "Hf0.5Zr0.5O2", "note": "The bare film that its change counts from lies on another cut of the crystal, so that change includes rearranging the film from one cut to the other. The bare film that its change counts from is only metastable, 0.35 J/m² over one that has left the phase, in r²SCAN+rVV10.", "r²SCAN+rVV10": -1.17, "r²SCAN": -1.18, "PBEsol": -1.07, "LDA": -1.03}], "agreement": {"margin": 0.05, "all methods": {"on_each_member's_sign": {"agree": 3, "disagree": 0}, "on_each_pair's_order": {"agree": 2, "disagree": 0, "too_close_to_tell": 1}}, "r²SCAN against r²SCAN+rVV10": {"on_each_member's_sign": {"agree": 3, "disagree": 0}, "on_each_pair's_order": {"agree": 2, "disagree": 0, "too_close_to_tell": 1}, "mean_difference": -0.01, "mean_absolute_difference_as_percent_of_the_mean_size": 0.8, "mean_absolute_difference_in_changes_between_members_as_percent_of_their_mean_size": 0.0}, "PBEsol against r²SCAN+rVV10": {"on_each_member's_sign": {"agree": 3, "disagree": 0}, "on_each_pair's_order": {"agree": 2, "disagree": 0, "too_close_to_tell": 1}, "mean_difference": 0.107, "mean_absolute_difference_as_percent_of_the_mean_size": 8.7, "mean_absolute_difference_in_changes_between_members_as_percent_of_their_mean_size": 8.0}, "LDA against r²SCAN+rVV10": {"on_each_member's_sign": {"agree": 3, "disagree": 0}, "on_each_pair's_order": {"agree": 2, "disagree": 0, "too_close_to_tell": 1}, "mean_difference": 0.143, "mean_absolute_difference_as_percent_of_the_mean_size": 11.7, "mean_absolute_difference_in_changes_between_members_as_percent_of_their_mean_size": 20.0}}}, {"quantity": "the polar shift in the film's middle, as a percentage of the crystal's", "methods_and_checks": ["Single points, in VASP unless another code is named, on r²SCAN+rVV10 structures that the learned potential PET-MAD searched, at 0 K with static nuclei. One-shot HSE06 is HSE06's energy and levels on r²SCAN+rVV10's orbitals, without self-consistency. It hasn't been checked against measurements. A search with twice the effort, from another seed, found a lower form, by over 0.02 J/m², in 3 of 34 films with an ending or moved ions that keep their phase. The largest gain was 0.09 J/m², or 8% of their mean surface energy. The records give the forms so found, but a film with no such start may have missed as much. With hydrogen on the faces, the levels depend on which of several nearly tied arrangements is lowest. In 33 of our first 94 watered films with several forms, those within 0.1 eV of each other differed by over 0.5 eV in the vacuum's step, and by up to 1.9 eV, or 30% of an ionisation energy."], "members": [{"member": "HfO2", "note": "The bare film that its change counts from is only metastable, 0.36 J/m² over one that has left the phase, in r²SCAN+rVV10.", "r²SCAN+rVV10": 104.0}, {"member": "ZrO2", "note": "The bare film that its change counts from is only metastable, 0.37 J/m² over one that has left the phase, in r²SCAN+rVV10.", "r²SCAN+rVV10": 104.0}, {"member": "Hf0.5Zr0.5O2", "note": "The bare film that its change counts from lies on another cut of the crystal, so that change includes rearranging the film from one cut to the other. The bare film that its change counts from is only metastable, 0.35 J/m² over one that has left the phase, in r²SCAN+rVV10.", "r²SCAN+rVV10": 104.0}]}]}